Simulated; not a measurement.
{"formula": "Pt2SnSi2", "space_group": "P6_3/mmc", "property": "band gap", "method": {"name": "HSE06, without phonons or spin–orbit coupling", "program": "dft", "known_error": "In our tests HSE06 closed several narrow gaps, of up to 0.3 eV, and an optical one of 0.75 eV. A zero can also be false where the real crystal has a lower symmetry."}, "structure": {"cell": {"a": 4.057, "c": 12.368}, "sites": [["Pt", "4f", "1/3", "2/3", 0.129], ["Sn", "2b", 0, 0, 0.25], ["Si", "4f", "1/3", "2/3", 0.5645]], "relaxed_in": "r²SCAN", "starting_structure": "a calculated one, made by putting other elements into a structure from the Materials Project or the Crystallography Open Database and relaxing it with the learned potential PET-OMat"}, "values": {"band_gap_eV": 0.0, "band_gap_with_spin_orbit_eV": null}, "ground_state": {"method": "r²SCAN", "program": "dft", "energy_above_hull_meV_per_atom": 0, "band_gap_eV": 0.0, "band_gap_with_spin_orbit_eV": 0.0, "magnetic_order": "none"}, "notes_on_the_results": {"notes": ["HSE06 with spin–orbit coupling wasn't run, since so plain a metal would have no gap with it either."]}, "run_times": {"this_property": ["HSE06 single point with band energies (10 atoms, 147 k-points, bands at 4 k-points): 22 s on 16 vCPUs (Intel Xeon 6975P-C)."]}}